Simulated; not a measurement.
{"fragment": "AlH2Cl", "formula": "AlH2Cl", "face": "Ir(111)", "about": "Part of a network of reactions for the thermal atomic layer deposition of Ir on itself. The slab was cut from the crystal at rev-vdW-DF2's lattice (a = 3.859 Å), and is 11.1 Å thick, with its lowest 67% of atoms held. In rev-vdW-DF2's tests of this slab with Cl, CO and an adatom, a finer k-mesh than the energies' moved an energy of adsorption by up to 0.02 eV (1.0%), a wider cell (where the site was the same) by 0.05 eV (2.3%), and more held layers by 0.06 eV (2.9%), where the percentages are of those energies' mean size.", "method": "Plane-wave PAW DFT. rev-vdW-DF2 made the structures and vibrations, from starts that learned potentials proposed, and r²SCAN+rVV10, optB88-vdW and RPBE are single points on those structures. optB88-vdW is close kin to rev-vdW-DF2, so their agreement shows little, and RPBE has no dispersion, so it binds large fragments too weakly. A star marks what is adsorbed. Each fragment is alone in its cell on a clean face, where a film that grows is crowded and rough. Energies are electronic, with no zero-point energy unless they say so. The slab is Ir96, with its lowest 64 atoms held, in a cell of 1.03 nm² by 30 Å, with a dipole correction. Its k-mesh is 2×2 shifted for structures and 3×3 shifted for energies, which are extrapolated from a Gaussian smearing of 0.2 eV. Each energy had a search for lower electronic states. rev-vdW-DF2's also tested for a magnet, and the other methods have spin only where it found one. Free molecules and solids were relaxed in rev-vdW-DF2 too, in cells and meshes of their own, and each method has one cutoff for them and the slab. Atoms count as bonded within 1.22 times the sum of their covalent radii plus 0.1 Å, and hollows of different stacking aren't told apart. Wavenumbers are with the slab held still, so by the reduced mass the stretch of a bond to one of its atoms is too low, by up to about half where that atom is much the lighter.", "search": "The learned potential PET-MAD relaxed 40 starts, which were made by docking it at random sites. It then tried 16 changes to the lowest. Another learned potential relaxed 96 more starts. DFT relaxed 4 of the proposed structures.", "known_errors": ["Against 9 binding energies of H, O and small molecules on Ru, Rh and Ir, derived from measurements, the mean absolute error was 0.33 eV (29% of the mean size) in rev-vdW-DF2, 0.49 (43%) in r²SCAN+rVV10, 0.33 (29%) in optB88-vdW and 0.29 (25%) in RPBE. In rev-vdW-DF2, all of them were too strong. RPBE's error is mostly that of NH₃ and two alkanes, which it binds too weakly or not at all. In rev-vdW-DF2, 7 differences between them of over 0.2 eV (0.61 on average) were 25% off, and 100% had the right sign. So rev-vdW-DF2 missed our pass mark (0.2 eV and 25%, with differences under 50% off and 85% right in sign). Trends between faces are barely tested. No measured case had a halogen, a precursor or a large ligand, or was on Mo or a compound.", "In all 26 whole reactions that were checked against tabulated enthalpies (of metal halides, carbonyls and RuO₄), all four methods put the way from the gaseous precursor to the film too far uphill, by a mean 1.6 to 1.9 eV a molecule (47% to 57% of the mean size). Their spread doesn't show this error, and how it's shared among the steps is unknown.", "A random 75 early fragments were searched again, about three times as hard and from another seed. In rev-vdW-DF2 that found a state over 0.1 eV lower (3% of a mean formation energy) in 6 of them, by at most 0.8 eV. The larger ones among them had had about 50 to 65 starts on PET-MAD, where later ones have 112."], "first_starts_that_became_something_else_on_PET-MAD": {"AlCl* + 2 H*": 30, "AlHCl* + H*": 6}, "adsorption_energy_eV": {"reaction": "AlH2Cl(g) → AlH2Cl*", "rev-vdW-DF2": -4.12, "r²SCAN+rVV10": -4.77, "optB88-vdW": -3.97, "RPBE": -3.46, "range": "1.31 eV, 32% of their mean size (0.80 eV without RPBE)", "signs": "agree"}, "formation_energy_eV": {"reaction": "Al(solid) + HCl(g) + 0.5 H2(g) → AlH2Cl*", "rev-vdW-DF2": -4.31, "r²SCAN+rVV10": -4.87, "optB88-vdW": -4.36, "RPBE": -3.67, "range": "1.20 eV, 28% of their mean size (0.56 eV without RPBE)", "signs": "agree"}, "desorption": {"about": "Whole, by detailed balance with an ideal gas, assuming that every collision sticks with no barrier, on 15 sites a nm². It may react sooner. The adsorbate's atoms vibrate harmonically on a rigid slab, with imaginary modes and those under 50 cm⁻¹ raised to that, which understates the entropy of what is loosely bound.", "°C": [200, 300, 400], "rev-vdW-DF2_zero_point_change_on_adsorbing_eV": 0.07, "free_energy_of_adsorption_at_10_Pa_eV": {"rev-vdW-DF2": [-2.83, -2.58, -2.33], "r²SCAN+rVV10": [-3.47, -3.22, -2.97], "optB88-vdW": [-2.67, -2.42, -2.17], "RPBE": [-2.17, -1.92, -1.67]}, "log10_rate_constant_per_s": {"rev-vdW-DF2": [-26.1, -18.7, -13.5], "r²SCAN+rVV10": [-33.0, -24.4, -18.3], "optB88-vdW": [-24.5, -17.3, -12.3], "RPBE": [-19.1, -12.9, -8.6], "range": [13.9, 11.5, 9.7], "range_without_RPBE": [8.5, 7.1, 6.0]}}, "in_rev-vdW-DF2": {"bonded": "Al to 3 Ir; H to 1 Ir (×2)", "bonds_to_the_slab_Å": {"Al1–Ir(s)": [2.45, 2.5, 2.51], "H3–Ir(s)": [1.62], "H4–Ir(s)": [1.62]}, "own_bonds_Å": {"Al1–Cl2": 2.09}, "bader_charge_e": 1.05, "bader_charges_e": {"Al1": 2.18, "Cl2": -0.78, "H3": -0.17, "H4": -0.17}, "work_function_eV": {"clean": 5.75, "with_it": 5.8}, "d_band_centre_of_the_bonded_atoms_when_clean_eV": -2.13, "largest_move_of_a_slab_atom_Å": 0.16, "wavenumbers_cm-1": "55 58 187 196 220 381 398 584 599 612 2003 2010", "poses_and_their_eV_above_it_on_the_structures_mesh": [["Al to 3 Ir; H to 1 Ir (×2)", 0.0], ["Al to 3 Ir; H to 1 Ir (×2)", 0.02], ["Al to 3 Ir; Cl to 1 Ir; H to 1 Ir", 1.02], ["Al to 3 Ir; Cl to 1 Ir; H to 1 Ir", 1.06]], "structure_Å": "Al1 0.00 0.00 1.95; Cl2 0.00 0.08 4.04; H3 -1.71 -1.16 1.73; H4 1.71 -1.17 1.72; Ir(s) 1.43 -0.96 0.14; Ir(s) -0.01 1.52 0.03; Ir(s) -1.44 -0.95 0.14"}, "notes_on_the_results": {"doubts": ["It is 1.02 eV higher in rev-vdW-DF2 in the lowest pose found with no bond past the usual limit."]}, "run_times": ["a search for a fragment's poses with the learned potential PET-MAD (100 atoms): 375 s on 16 vCPUs (AMD EPYC).", "relaxations with a learned potential, and not DFT (100 atoms): 17 s on one shared H100.", "rev-vdW-DF2 relaxation of a slab, 5 runs (96 to 100 atoms): 58 to 485 s each on 16 vCPUs (AMD EPYC, Intel Xeon).", "rev-vdW-DF2 single point on a slab, with a search for lower electronic states, 3 runs (96 to 100 atoms): 37 to 648 s each on 16 vCPUs (AMD EPYC).", "r²SCAN+rVV10 single point on a slab, with a search for lower electronic states, 2 runs (96 to 100 atoms): 276 to 513 s each on 16 vCPUs (AMD EPYC, Intel Xeon).", "optB88-vdW single point on a slab, with a search for lower electronic states, 2 runs (96 to 100 atoms): 70 to 160 s each on 16 vCPUs (AMD EPYC, Intel Xeon).", "RPBE single point on a slab, with a search for lower electronic states, 2 runs (96 to 100 atoms): 52 to 110 s each on 16 vCPUs (AMD EPYC, Intel Xeon).", "rev-vdW-DF2 force constants of an adsorbate by finite differences in the DFT code (100 atoms): 1,124 s on 16 vCPUs (Intel Xeon)."]}